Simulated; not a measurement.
{"formula": "VAu8", "space_group": "I4/mmm", "property": "magnetic ground state among collinear orders", "method": {"name": "r²SCAN", "program": "dft", "known_error": "On metals of V to Ni other than oxides and halides in our tests, it told rightly whether a magnet has a net moment or is an antiferromagnet in 82 of 96, made strong magnets' net moments 14% too large on average, and gave moments to 13 of 22 that have no magnetic order. Its competing phases and elements may have used any of our builds. Put on one zero, their energies agreed within 0.13 meV per atom in nine of ten, but about one magnetic run in fifty ended in another state."}, "notes": ["The moments are spins alone, and a site's is that within a sphere whose radius is about 0.4 of its atom's shortest bond.", "The values with spin–orbit coupling rest on a further run, with no atom moved and the spins started along c. All the others leave it out.", "Plain r²SCAN's moments in the antiferromagnetic metals that we tested were about right where the measured ones are large, but 1 to 2 μB too high where those are about 2 μB or less. Plain r²SCAN also gives moments, small or large, to many metals that have no magnetic order."], "caution": "Some of these results are doubtful; see the notes after them.", "values": {"magnetic_order": "antiferromagnetic", "kind_of_order_is_decided_in_this_method": false, "net_moment_μB_per_formula_unit": 0.0, "site_moments_μB": {"V": [2.53, -2.53]}, "with_spin_orbit": {"sizes_of_spin_moments_μB": {"V": 2.49}}, "without_it_on_the_same_k_points": {"sizes_of_spin_moments_μB": {"V": 2.52}}, "list_of_orders_from_another_structure_or_filling": [{"order": "the ground state's order (spins opposed in all of the V–V pairs at 4.01 Å and half at 6.55 Å)", "energy_meV_per_magnetic_atom": -38}, {"order": "parallel spins", "energy_meV_per_magnetic_atom": 0}, {"order": "spins opposed in none of the V–V pairs at 4.01 Å and all at 6.55 Å", "energy_meV_per_magnetic_atom": 25}, {"order": "spins opposed in none of the V–V pairs at 4.01 Å and half at 6.55 Å", "energy_meV_per_magnetic_atom": 53}]}, "structure": {"cell": {"a": 8.854, "c": 3.989}, "sites": [["V", "2a", 0, 0, 0], ["Au", "8h", 0.3377, 0.3377, 0], ["Au", "8i", 0.33, 0, 0]], "relaxed_in": "r²SCAN", "starting_structure": "a calculated one, made by putting other elements into a structure from the Materials Project or the Crystallography Open Database and relaxing it with the learned potential PET-OMat"}, "ground_state": {"method": "r²SCAN", "program": "dft", "energy_above_hull_meV_per_atom": 40}, "notes_on_the_results": {"notes": ["By their coarse meshes of k-points, the list's energies can be several meV off.", "The magnetic order is undecided, since the lowest states are too close to rank with confidence. One of them has a net moment of 3.2 μB per formula unit, and the values are for another. Spins are opposed in all of the V–V pairs at 3.99 Å. The spins form alternating (101) layers, 3.6 Å apart.", "This is the lowest state found from five collinear starts. The list's distances and energies, per V, are from rougher runs with fewer k-points, on the structure to which parallel spins first relaxed. With the two compared states relaxed and with the full k-points, this state lies 2.4 meV per V below parallel spins. The list leaves out the state without moments, which lies at +968.", "Parallel spins gain 30 meV per V by a distortion that changes the crystal's symmetry, to which an opposed order led, and the comparison allows for that.", "The list is from before parallel spins gained 30 meV per V, so its differences hold much of that gain, and aren't couplings of the spins."]}}